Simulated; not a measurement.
{"formula": "RbVO3", "space_group": "Pbcm", "property": "Bader charges", "method": {"name": "r²SCAN, with Bader's analysis of the density", "program": "our DFT code", "known_error": "In our tests on over 100 crystals, our DFT code's and VASP's mean charges of an element differed by 0.01 e in the median, and by about 0.3 e at most, in perchlorates, where our DFT code's match a calculation with all the electrons."}, "notes": ["Sites are numbered by element in the order of the structure's list, and are given only where an element's atoms differ by 0.05 e or more.", "A Bader charge is not an oxidation state: in a salt it's usually smaller, and in an alloy it also counts how the atoms share the space.", "Our own script averages the atoms' charges, and gives any maximum of the density on a bond between two like atoms of a non-metal or metalloid to those atoms.", "The remaining notes are on the crystal's structure and ground state.", "In a chromate or an alkali metal's vanadate, the gap in r²SCAN can be too wide, as four were by 15 to 23% in our tests."], "caution": "The crystal's structure or ground state is in some doubt; see the notes after the results.", "values": {"mean_charges_e": {"Rb": 0.89, "V": 2.24, "O": -1.04}, "charges_of_unlike_sites_e": {"O1": -1.16, "O2": -1.01, "O3": -0.96}, "mean_basin_volumes_Å3": {"Rb": 25.1, "V": 7.7, "O": 17.7}}, "structure": {"cell": {"a": 5.303, "b": 11.381, "c": 5.702}, "sites": [["Rb", "4d", 0.068, 0.1009, 0.25], ["V", "4d", 0.4666, 0.8346, 0.25], ["O", "4c", 0.4318, 0.25, 0], ["O", "4d", 0.1579, 0.8497, 0.25], ["O", "4d", 0.3975, 0.4633, 0.25]], "relaxed_in": "r²SCAN", "starting_structure": "a measured one from the Crystallography Open Database"}, "ground_state": {"method": "r²SCAN", "program": "our DFT code", "energy_above_hull_meV_per_atom": 0, "magnetic_order": "none"}, "notes_on_the_results": {"notes": ["The remaining notes are on the crystal's structure and ground state.", "Learned potentials relaxed some other structures of this formula and put them higher, and DFT didn't calculate them, so one may still be lower."]}, "run_times": {"this_property": ["Our DFT code, r²SCAN single point with Bader charges (20 atoms, 120 k-points): 34 s on 4 vCPUs (AMD EPYC)."]}}